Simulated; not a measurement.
{"material": "amorphous SiO₂/largely crystalline HfO₂ with an oxide layer of 50% La and 50% Mo", "family": "dipole layers between amorphous silica and largely crystalline hafnia", "design": {"dopant": "La", "codopant": "Mo", "share": 50}, "added_cations_1e14_per_cm2": {"La": 3.63, "Mo": 3.63}, "method": "Learned potentials made this structure. NEP89 quenched the two films, and PET-MAD relaxed them, and then, with every mass set to 25 u, melted the middle of the stack at 5000 K, held it at 3200 K for 4.5 ps, cooled it to 1400 K in 9 ps and then to 100 K, and relaxed it. r²SCAN at 500 eV (PAW, Γ point, dipole correction) then relaxed it for up to 12 steps, towards 0.12 eV/Å. Atoms tagged 0 stayed where the potentials put them, and those tagged 2 moved as one body. The undoped stacks' and crystalline oxides' values were calculated beforehand in the DFT code, with the same PAW files. A threshold shift is the vacuum step of a blank, which is the same stack with a layer of HfO₂, less this stack's.", "check_against_measurements": "This method missed its check: for six elements, differences between mean shifts were 0.32 V off, where 0.25 was allowed and predicting no change gives 0.44. That supports a large change's direction, and not its size. The other quantities are unchecked. No measured shift was compared for Mo.", "limits": "There is no silicon channel, gate metal or fixed charge, and the layer was put at the interface by hand. The potentials have no explicit long-range electrostatics. PET-MAD's energies favour large dipoles more than r²SCAN's do, so it probably exaggerates differences between layers. The slab's free faces can set its gap. The melt's height is fixed by an assumed volume for each oxide, which the added thickness mostly repeats.", "note": "This is one small glass. Its step scatters from glass to glass by 0.6 to 1.2 V, depending on the layer, so only the mean of many is a prediction. A state's shares are as the DFT code divides it among the atoms, and another division would give other shares.", "zero_of_the_shifts": "The blank only adds HfO₂ to HfO₂, which should shift nothing, yet its vacuum step lies 0.26 ± 0.05 V from that of the stack with no layer, for an unknown cause. So the zero of these shifts is unsure by about that much, and those from the blank were mostly more negative than the measured ones.", "threshold_shift_of_all_cells_V": {"mean": -0.446, "standard_error": 0.066, "cells": 127, "mean_from_the_stack_with_no_layer": -0.179}, "r2SCAN": {"vacuum_step_hafnia_less_silica_eV": -1.886, "slab_gap_eV": 2.58, "highest_filled_state_shares": {"O": 0.94, "Si": 0.02, "Hf": 0.0, "La": 0.03, "Mo": 0.0}, "lowest_empty_state_shares": {"O": 0.39, "Si": 0.01, "Hf": 0.03, "La": 0.01, "Mo": 0.56}, "threshold_shift_V": -0.037, "largest_force_left_eV_per_angstrom": 0.066, "dopants": {"La": {"effective_coordination_number": 5.04, "oxygen_bond_angstrom": 2.404, "share_of_its_oxygens_on_Si": 0.37, "share_of_its_oxygens_on_Hf": 0.47}, "Mo": {"effective_coordination_number": 4.02, "oxygen_bond_angstrom": 1.79, "share_of_its_oxygens_on_Si": 0.06, "share_of_its_oxygens_on_Hf": 0.62}}, "Si_O_Si_bridges": 45, "oxygens_on_one_Si": 7, "O_O_bonds": 0}, "structure_from_the_learned_potentials": {"cell_angstrom": [10.5, 10.5, 30.0], "elements": "O O O O O Si O Si O O O O Si O Si O Si O Si O O O O Si O Si Si Si O Si O O O Si O Si Si O Si Si O O Si O O Si O Si O O O O O O O Si Si O O O O Si O O O O O O Si O O Si O O O O Hf O Hf Hf Hf Hf O O O O O O O Hf O O O O O O Hf O Hf Hf O O O O O O Hf O O O O Hf O Hf O O O Hf O Hf O O O O Hf O O O O O Hf Hf Hf O O Hf Hf O O Hf O Hf Hf Hf La O Mo O O O La O Mo O O Mo O O O O O O La Mo O O O O La O", "tags": "11101000101010011001111111101001000111111101001000110011101000000100001011211122222121222121112122121111212211212121222222112212221211111211211211111111111111111111111111", "positions_angstrom": [[3.909, 1.99, 10.128], [2.528, 7.665, 9.769], [7.609, 7.74, 12.469], [7.817, 4.798, 7.949], [4.481, 1.294, 12.585], [1.522, 1.25, 6.198], [5.402, 3.393, 7.692], [4.64, 0.647, 6.329], [10.038, 8.401, 13.195], [2.52, 8.545, 5.378], [4.159, 4.858, 9.691], [1.077, 5.396, 6.679], [4.368, 0.561, 9.442], [9.558, 6.74, 7.91], [8.636, 4.002, 6.793], [9.484, 1.028, 9.441], [2.001, 7.309, 11.232], [3.071, 0.876, 6.084], [10.462, 2.067, 8.552], [1.922, 8.468, 12.337], [0.506, 6.707, 11.075], [7.712, 6.697, 9.906], [7.046, 0.674, 12.38], [10.102, 5.384, 11.28], [0.51, 10.433, 11.533], [8.554, 8.141, 13.757], [5.562, 0.11, 12.191], [1.106, 8.886, 6.095], [5.87, 5.871, 11.545], [4.436, 5.568, 5.697], [0.708, 10.421, 5.635], [0.815, 2.403, 9.928], [4.964, 9.688, 5.696], [10.241, 6.297, 6.491], [1.336, 2.779, 5.592], [0.558, 9.707, 13.09], [4.381, 5.259, 11.239], [9.921, 2.254, 11.98], [3.669, 2.368, 11.72], [10.447, 1.248, 10.78], [3.188, 6.268, 11.798], [9.656, 4.921, 9.788], [2.011, 4.146, 6.225], [1.614, 9.685, 14.4], [1.316, 8.785, 7.722], [4.153, 4.334, 8.177], [2.129, 2.336, 12.255], [5.995, 3.208, 6.168], [0.04, 7.7, 5.713], [4.352, 5.691, 7.318], [0.605, 4.514, 12.185], [6.708, 8.053, 16.89], [7.597, 3.036, 6.062], [9.241, 5.176, 5.823], [2.995, 10.207, 9.272], [0.734, 3.009, 12.734], [7.4, 6.455, 11.505], [9.753, 3.099, 7.534], [8.638, 5.489, 12.03], [5.626, 4.54, 5.303], [3.855, 8.33, 7.617], [4.02, 8.399, 5.987], [4.667, 7.1, 5.251], [5.421, 1.825, 5.564], [1.115, 1.322, 7.743], [5.286, 10.312, 10.567], [2.792, 3.655, 7.578], [5.012, 0.698, 7.914], [2.661, 8.774, 8.639], [3.067, 4.83, 5.183], [4.216, 3.865, 12.027], [8.626, 5.834, 8.879], [6.986, 7.102, 19.85], [7.388, 9.978, 19.453], [2.229, 1.97, 24.816], [2.854, 5.705, 20.982], [3.985, 10.278, 20.541], [4.518, 6.247, 18.321], [7.478, 8.368, 24.389], [2.227, 5.782, 23.293], [0.478, 8.369, 24.391], [0.478, 3.117, 24.391], [7.478, 6.895, 23.001], [9.291, 0.481, 21.139], [0.477, 9.619, 22.806], [4.039, 8.507, 19.921], [0.479, 1.646, 23.001], [5.729, 7.223, 24.815], [0.479, 4.369, 22.808], [5.759, 8.692, 15.065], [9.226, 9.662, 24.762], [7.435, 4.712, 18.698], [9.83, 4.291, 17.521], [7.731, 1.815, 18.482], [9.227, 1.97, 24.815], [5.724, 2.685, 16.85], [3.979, 8.368, 24.392], [7.477, 1.645, 23.001], [2.999, 6.855, 19.423], [5.727, 5.781, 23.293], [6.568, 5.057, 16.466], [9.408, 8.279, 20.471], [5.603, 5.412, 21.241], [3.344, 1.268, 16.149], [2.228, 7.221, 24.817], [1.219, 7.914, 19.796], [5.727, 0.532, 23.29], [9.228, 7.221, 24.816], [5.817, 0.31, 21.232], [5.969, 2.965, 20.574], [3.976, 4.367, 22.81], [0.296, 9.794, 20.229], [7.477, 9.618, 22.805], [10.228, 6.518, 19.504], [3.976, 9.618, 22.808], [4.376, 0.789, 18.782], [2.225, 9.663, 24.765], [2.227, 0.532, 23.291], [0.478, 6.896, 23.002], [9.228, 0.533, 23.29], [5.728, 1.972, 24.816], [5.727, 4.413, 24.767], [3.95, 4.956, 14.982], [9.058, 5.803, 21.13], [7.478, 3.117, 24.391], [3.978, 1.645, 23.002], [0.793, 2.432, 19.059], [3.978, 6.894, 23.005], [7.476, 4.368, 22.808], [2.225, 4.412, 24.768], [7.545, 8.667, 20.837], [9.228, 5.782, 23.292], [7.406, 4.675, 20.682], [8.809, 6.913, 14.874], [8.761, 3.031, 20.817], [7.454, 1.488, 20.384], [4.063, 3.965, 20.8], [9.227, 4.411, 24.764], [0.499, 4.7, 20.019], [8.024, 3.329, 17.188], [5.728, 9.663, 24.764], [0.429, 3.018, 21.01], [6.4, 6.488, 18.03], [3.978, 3.117, 24.392], [8.284, 1.839, 13.769], [6.376, 3.781, 13.918], [9.626, 5.73, 16.051], [3.18, 3.851, 18.894], [2.402, 2.907, 21.277], [0.462, 2.853, 14.278], [2.489, 7.457, 14.469], [1.512, 5.901, 18.204], [5.669, 5.058, 14.861], [9.328, 6.79, 17.638], [5.876, 0.011, 16.27], [4.802, 1.216, 17.054], [8.749, 1.665, 16.129], [2.069, 0.153, 20.992], [3.973, 8.262, 15.731], [5.949, 6.739, 14.3], [10.072, 0.339, 13.88], [1.694, 3.364, 16.651], [8.269, 10.048, 17.287], [1.497, 3.946, 18.249], [8.75, 4.332, 15.334], [10.388, 10.174, 18.372], [0.739, 5.869, 15.485], [7.819, 9.256, 14.661], [0.844, 1.125, 15.689], [5.241, 9.418, 13.255]]}, "structure_after_r2SCAN": {"cell_angstrom": [10.5, 10.5, 30.0], "elements": "O O O O O Si O Si O O O O Si O Si O Si O Si O O O O Si O Si Si Si O Si O O O Si O Si Si O Si Si O O Si O O Si O Si O O O O O O O Si Si O O O O Si O O O O O O Si O O Si O O O O Hf O Hf Hf Hf Hf O O O O O O O Hf O O O O O O Hf O Hf Hf O O O O O O Hf O O O O Hf O Hf O O O Hf O Hf O O O O Hf O O O O O Hf Hf Hf O O Hf Hf O O Hf O Hf Hf Hf La O Mo O O O La O Mo O O Mo O O O O O O La Mo O O O O La O", "tags": "11101000101010011001111111101001000111111101001000110011101000000100001011211122222121222121112122121111212211212121222222112212221211111211211211111111111111111111111111", "positions_angstrom": [[3.876, 2.005, 10.11], [2.526, 7.668, 9.77], [7.457, 7.793, 12.378], [7.817, 4.798, 7.949], [4.385, 1.286, 12.575], [1.522, 1.25, 6.198], [5.402, 3.393, 7.692], [4.64, 0.647, 6.329], [9.904, 8.396, 13.098], [2.52, 8.545, 5.378], [4.104, 4.859, 9.685], [1.077, 5.396, 6.679], [4.353, 0.575, 9.432], [9.558, 6.74, 7.91], [8.636, 4.002, 6.793], [9.469, 1.031, 9.412], [1.951, 7.303, 11.207], [3.071, 0.876, 6.084], [10.462, 2.067, 8.552], [1.825, 8.453, 12.314], [0.46, 6.709, 11.02], [7.678, 6.708, 9.864], [6.96, 0.704, 12.432], [10.045, 5.407, 11.277], [0.47, 10.429, 11.504], [8.421, 8.155, 13.654], [5.491, 0.122, 12.193], [1.106, 8.886, 6.095], [5.816, 5.861, 11.498], [4.436, 5.568, 5.697], [0.708, 10.421, 5.635], [0.805, 2.402, 9.926], [4.964, 9.688, 5.696], [10.241, 6.297, 6.491], [1.336, 2.779, 5.592], [0.472, 9.668, 13.044], [4.324, 5.257, 11.226], [9.867, 2.261, 11.928], [3.61, 2.374, 11.698], [10.414, 1.243, 10.756], [3.131, 6.264, 11.794], [9.614, 4.9, 9.8], [2.011, 4.146, 6.225], [1.484, 9.6, 14.387], [1.316, 8.785, 7.722], [4.153, 4.334, 8.177], [2.067, 2.358, 12.221], [5.995, 3.208, 6.168], [0.04, 7.7, 5.713], [4.352, 5.691, 7.318], [0.528, 4.537, 12.199], [6.547, 7.986, 16.815], [7.597, 3.036, 6.062], [9.241, 5.176, 5.823], [2.989, 10.206, 9.274], [0.67, 3.015, 12.696], [7.327, 6.478, 11.447], [9.753, 3.099, 7.534], [8.578, 5.552, 12.014], [5.626, 4.54, 5.303], [3.855, 8.33, 7.617], [4.02, 8.399, 5.987], [4.667, 7.1, 5.251], [5.421, 1.825, 5.564], [1.115, 1.322, 7.743], [5.273, 10.343, 10.562], [2.792, 3.655, 7.578], [5.012, 0.698, 7.914], [2.661, 8.774, 8.639], [3.067, 4.83, 5.183], [4.164, 3.868, 12.022], [8.626, 5.834, 8.879], [6.484, 7.159, 19.819], [7.194, 9.886, 19.171], [2.053, 1.589, 24.708], [2.763, 5.415, 20.868], [3.778, 10.098, 20.4], [4.31, 6.114, 18.152], [7.303, 7.987, 24.281], [2.051, 5.401, 23.186], [0.302, 7.988, 24.284], [0.303, 2.736, 24.283], [7.303, 6.514, 22.893], [8.973, -0.025, 21.049], [0.302, 9.238, 22.699], [3.654, 8.403, 19.658], [0.303, 1.265, 22.894], [5.554, 6.842, 24.707], [0.303, 3.988, 22.701], [5.636, 8.68, 15.046], [9.05, 9.281, 24.655], [7.288, 4.706, 18.662], [9.694, 4.39, 17.623], [7.709, 1.785, 18.418], [9.052, 1.589, 24.707], [5.68, 2.681, 16.869], [3.803, 7.987, 24.284], [7.302, 1.264, 22.893], [2.799, 6.616, 19.331], [5.552, 5.4, 23.185], [6.525, 5.076, 16.372], [9.109, 7.944, 20.154], [5.477, 5.074, 21.123], [3.29, 1.303, 16.093], [2.052, 6.84, 24.71], [0.975, 7.543, 19.799], [5.551, 0.151, 23.183], [9.052, 6.84, 24.709], [5.695, -0.109, 21.104], [5.826, 2.632, 20.439], [3.8, 3.986, 22.702], [0.117, 9.381, 20.158], [7.302, 9.238, 22.698], [9.969, 6.175, 19.325], [3.8, 9.237, 22.7], [4.241, 0.714, 18.716], [2.05, 9.282, 24.658], [2.052, 0.152, 23.184], [0.303, 6.515, 22.894], [9.052, 0.152, 23.182], [5.552, 1.591, 24.708], [5.552, 4.032, 24.66], [3.856, 4.84, 15.02], [8.852, 5.475, 20.998], [7.302, 2.736, 24.284], [3.802, 1.264, 22.894], [0.639, 2.275, 18.849], [3.802, 6.513, 22.897], [7.3, 3.988, 22.7], [2.049, 4.031, 24.66], [7.342, 8.63, 20.659], [9.053, 5.401, 23.185], [7.255, 4.289, 20.603], [8.6, 6.848, 14.69], [8.685, 2.667, 20.769], [7.312, 1.208, 20.238], [3.9, 3.684, 20.649], [9.052, 4.03, 24.657], [0.441, 4.492, 19.982], [7.944, 3.302, 17.156], [5.553, 9.282, 24.657], [0.324, 2.772, 20.844], [6.189, 6.446, 17.997], [3.802, 2.736, 24.285], [8.242, 1.914, 13.742], [6.308, 3.774, 13.88], [9.457, 5.788, 15.921], [3.04, 3.675, 18.734], [2.296, 2.561, 21.091], [0.357, 2.826, 14.223], [2.455, 7.409, 14.42], [1.358, 5.747, 18.086], [5.556, 5.032, 14.819], [9.138, 6.819, 17.453], [5.792, 0.013, 16.226], [4.73, 1.211, 17.022], [8.71, 1.656, 16.083], [1.86, -0.146, 20.929], [3.841, 8.352, 15.711], [5.687, 6.728, 14.225], [9.995, 0.316, 13.828], [1.514, 3.324, 16.478], [8.239, 9.939, 17.144], [1.344, 3.811, 18.102], [8.736, 4.252, 15.337], [10.3, 9.943, 18.343], [0.581, 5.997, 15.393], [7.721, 9.226, 14.63], [0.784, 1.074, 15.617], [5.147, 9.411, 13.222]]}, "run_times": ["melt and quench of 2 cells with the learned potential PET-MAD, 64 runs (170 atoms): 2,538 to 6,444 s each on 4 vCPUs (AMD EPYC, Intel Xeon).", "r²SCAN relaxation, 128 runs (170 atoms): 143 to 1,009 s each on 16 vCPUs (AMD EPYC, Intel Xeon).", "HSE06 single point, 4 runs (170 atoms): 505 to 1,265 s each on 16 vCPUs (AMD EPYC, Intel Xeon)."]}